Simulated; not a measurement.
{"formula": "NH4Ge3O4(BO4)", "space_group": "P-1", "property": "band gap", "method": {"name": "HSE06, without phonons or spin–orbit coupling, but for the values that name the coupling", "program": "dft"}, "notes": ["Coordinates of k are in the reciprocal axes of the conventional cell."], "values": {"band_gap_eV": 5.3, "gap_type": "indirect, but nearly direct", "valence_top_at": "zone-boundary point k = (0.5, 0, 0)", "conduction_bottom_at": "Γ", "least_direct_gap_eV": 5.33, "least_direct_gap_at": "Γ", "band_gap_with_spin_orbit_eV": 5.3}, "structure": {"cell": {"a": 7.08, "b": 7.409, "c": 7.672, "alpha": 101.88, "beta": 103.1, "gamma": 105.56}, "sites": [["N", "2i", 0.1933, 0.3372, 0.3302], ["H", "2i", 0.036, 0.2681, 0.289], ["H", "2i", 0.2482, 0.3138, 0.2174], ["H", "2i", 0.2251, 0.4848, 0.3892], ["H", "2i", 0.2605, 0.2769, 0.4246], ["Ge", "2i", 0.2251, 0.215, 0.8007], ["Ge", "2i", 0.2478, 0.8446, 0.2657], ["Ge", "2i", 0.3415, 0.6668, 0.897], ["B", "2i", 0.3426, 0.8977, 0.6442], ["O", "2i", 0.019, 0.8942, 0.1845], ["O", "2i", 0.2418, 0.4327, 0.7372], ["O", "2i", 0.2476, 0.6503, 0.0874], ["O", "2i", 0.2504, 0.8178, 0.7798], ["O", "2i", 0.2547, 0.7523, 0.458], ["O", "2i", 0.2891, 0.0746, 0.629], ["O", "2i", 0.3897, 0.2765, 0.0294], ["O", "2i", 0.4361, 0.0604, 0.2916]], "relaxed_in": "r²SCAN", "starting_structure": "a measured one from the Crystallography Open Database"}, "ground_state": {"method": "r²SCAN", "program": "dft", "energy_above_hull_meV_per_atom": 7, "band_gap_eV": 4.05, "magnetic_order": "none"}, "notes_on_the_results": {"notes": ["Spin–orbit coupling doesn't change the gap in r²SCAN on this structure, and so is taken not to change HSE06's."], "on_the_method": {"known_error": "In our tests on crystals other than halides to which it gave 4 to 6 eV, HSE06 missed 14 measured band gaps by 0.4 eV on average, nearly always too narrow, and 28 edges of absorption by as much, either way."}}, "run_times": {"this_property": ["HSE06 single point with band energies (34 atoms, 18 k-points, bands at 6 k-points): 33 s on 16 vCPUs (AMD EPYC).", "r²SCAN+SOC single point with band energies (34 atoms, 36 k-points, with a search for the band edges over many further k-points): 24 s on 16 vCPUs (AMD EPYC).", "Together these used 15 vCPU-minutes.", "Of these, the runs added for a study of the band edges with spin–orbit coupling (methods run: r²SCAN+SOC) used 6.4 vCPU-minutes.", "A calculation may also rest on runs that weren't added for it."]}}